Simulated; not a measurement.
{"material": "β-Al₁.₅In₀.₅O₃/β-Al₁.₂₅In₀.₅Ga₀.₂₅O₃ on β-Ga₂O₃(001)", "family": "junctions of β-Ga₂O₃'s alloys", "design": {"substrate": "beta-Ga2O3", "face": "001", "first": "beta-Al1.5In0.5O3", "second": "beta-Al1.25In0.5Ga0.25O3"}, "junction": "β-Al₁.₅In₀.₅O₃/β-Al₁.₂₅In₀.₅Ga₀.₂₅O₃ on β-Ga₂O₃(001)", "structure": "β-gallia", "substrate": "β-Ga₂O₃", "face": "(001)", "method": {"program": "dft", "version": "0.2.0 for most permittivities and relaxations of superlattices", "settings": "PAW at 520 eV. Each layer is relaxed in r²SCAN as a strained bulk crystal. Its band edges are those of a dielectric-dependent hybrid, which is PBE0 with its share of exact exchange set once to the inverse of the layer's electronic permittivity in r²SCAN. r²SCAN adds the shifts from a finer k-mesh and from spin–orbit coupling. The potentials at the atoms of an r²SCAN superlattice line up the two layers, whose middles are held while the interfaces relax, and the barriers are the mean of its two interfaces'."}, "check_against_measurements": {"summary": "The barrier for electrons was compared with 10 measured junctions of β-(Al,Ga)₂O₃ on β-Ga₂O₃ (Bhuiyan et al., 2020, 2021 and 2023; Wakabayashi et al., 2018), each a valence offset from photoemission plus measured gaps, with up to 52% Al, which was rounded to eighths. Its mean error was 0.07 eV in a value and 0.12 eV in a change between two junctions, but nine of the ten come from one laboratory and are uncertain by 0.15 to 0.2 eV, and four are on (100), which isn't offered here since its calculated value depends by up to 0.2 eV on where the alloy's cell is cut. The barrier for holes, on which the type of alignment rests, failed its check, and the face's effect, alloys with In or more Al, other substrates and the gaps are unchecked.", "properties": {"barrier for electrons": {"bar": "met", "least_change_taken_as_resolved": "0.2 eV"}}, "failed": {"barrier for holes": "an error in a change of 0.133 eV, against a bar of 0.06 and 0.125 for predicting no change"}}, "warnings": "An alloy is one small ordered cell, the interfaces are undoped, and the atoms don't vibrate. Whether a layer could be grown, or would relax its strain, separate or take another structure, is untested.", "definitions": "The barrier for electrons is the second layer's conduction edge less the first's, and that for holes is the first's valence edge less the second's. Of the four methods, the last is the result, and the only one that the check against measurements speaks of. The substrate only sets the lattice in the plane. Strain is positive under tension, against a lattice that in an alloy is interpolated linearly between calculated ones.", "barriers_from_the_first_layer_into_the_second_eV": {"r²SCAN": {"electrons": -0.34, "holes": -0.069}, "HSE06": {"electrons": -0.316, "holes": -0.079}, "dielectric-dependent hybrid": {"electrons": -0.355, "holes": -0.155}, "that hybrid with spin–orbit coupling": {"electrons": -0.355, "holes": -0.155}}, "calculated_alignment": "straddling (type I)", "layers": [{"material": "β-Al₁.₅In₀.₅O₃", "is_an_ordered_model_of_an_alloy": true, "strains_along_the_cell_vectors_in_the_plane_percent": [-0.24, 0.13], "principal_strains_in_the_plane_percent": [-0.24, 0.13], "strain_along_the_growth_percent": 0.71, "mean_bonds_A": {"In–O": 2.14, "Al–O": 1.969, "Al–O in tetrahedra": 1.774}, "electronic_permittivity_r2scan": 3.22, "share_of_exact_exchange": 0.311, "orbitals_of_the_edges_r2scan": {"valence": {"O 2p": 0.969, "Al 3p": 0.02}, "conduction": {"O 2s": 0.283, "O 2p": 0.092, "In 5s": 0.323, "In 5p": 0.02, "Al 3s": 0.275, "Al 3p": 0.008}}, "gap_eV": {"r²SCAN": 3.691, "HSE06": 4.75, "dielectric-dependent hybrid": 6.106, "that hybrid with spin–orbit coupling": 6.107}, "structure_before_relaxing_A": {"symbols": ["O", "O", "O", "O", "O", "O", "O", "O", "O", "O", "O", "O", "In", "Al", "In", "Al", "Al", "Al", "Al", "Al"], "cell": [[12.254, 0.0, 0.0], [0.0, 3.039, 0.0], [-1.300396, 0.0, 5.625467]], "positions": [[1.878866, 0.0, 0.618801], [8.005866, 1.5195, 0.618801], [5.743782, 0.0, 1.445745], [11.870782, 1.5195, 1.445745], [9.565785, 0.0, 2.458329], [3.438785, 1.5195, 2.458329], [1.387819, 0.0, 3.167138], [7.514819, 1.5195, 3.167138], [5.209822, 0.0, 4.179722], [-0.917178, 1.5195, 4.179722], [9.074737, 0.0, 5.006666], [2.947737, 1.5195, 5.006666], [7.679316, 0.0, 1.766397], [1.552316, 1.5195, 1.766397], [3.274288, 0.0, 3.859071], [9.401288, 1.5195, 3.859071], [10.884559, 0.0, 1.153221], [4.757559, 1.5195, 1.153221], [0.069045, 0.0, 4.472247], [6.196045, 1.5195, 4.472247]]}, "structure_after_relaxing_A": {"symbols": ["O", "O", "O", "O", "O", "O", "O", "O", "O", "O", "O", "O", "In", "Al", "In", "Al", "Al", "Al", "Al", "Al"], "cell": [[12.254, 0.0, 0.0], [0.0, 3.039, 0.0], [-1.246663, 0.0, 5.663421]], "positions": [[1.683482, 0.0, 0.548775], [8.047202, 1.5195, 0.525741], [5.556255, 0.0, 1.445821], [11.84022, 1.5195, 1.429477], [9.773254, 0.0, 2.567718], [3.308078, 1.5195, 2.236022], [1.234083, 0.0, 3.095703], [7.699259, 1.5195, 3.427398], [5.451082, 0.0, 4.217599], [-0.832883, 1.5195, 4.233943], [9.323855, 0.0, 5.114646], [2.960135, 1.5195, 5.13768], [7.696657, 0.0, 1.880711], [1.418769, 1.5195, 1.678308], [3.31068, 0.0, 3.78271], [9.588568, 1.5195, 3.985113], [10.962471, 0.0, 1.193935], [4.691113, 1.5195, 1.126756], [0.044866, 0.0, 4.469486], [6.316225, 1.5195, 4.536665]]}}, {"material": "β-Al₁.₂₅In₀.₅Ga₀.₂₅O₃", "is_an_ordered_model_of_an_alloy": true, "strains_along_the_cell_vectors_in_the_plane_percent": [-0.69, -0.43], "principal_strains_in_the_plane_percent": [-0.69, -0.43], "strain_along_the_growth_percent": 0.92, "mean_bonds_A": {"In–O": 2.135, "Al–O": 1.969, "Al–O in tetrahedra": 1.781, "Ga–O in tetrahedra": 1.822}, "electronic_permittivity_r2scan": 3.32, "share_of_exact_exchange": 0.301, "orbitals_of_the_edges_r2scan": {"valence": {"O 2p": 0.969, "Al 3p": 0.018}, "conduction": {"O 2s": 0.272, "O 2p": 0.116, "In 5s": 0.272, "In 5p": 0.021, "Al 3s": 0.169, "Al 3p": 0.009, "Ga 4s": 0.139}}, "gap_eV": {"r²SCAN": 3.283, "HSE06": 4.355, "dielectric-dependent hybrid": 5.596, "that hybrid with spin–orbit coupling": 5.597}, "structure_before_relaxing_A": {"symbols": ["O", "O", "O", "O", "O", "O", "O", "O", "O", "O", "O", "O", "In", "Al", "In", "Al", "Al", "Al", "Al", "Ga"], "cell": [[12.254, 0.0, 0.0], [0.0, 3.039, 0.0], [-1.306911, 0.0, 5.666721]], "positions": [[1.87815, 0.0, 0.623339], [8.00515, 1.5195, 0.623339], [5.742108, 0.0, 1.456347], [11.869108, 1.5195, 1.456347], [9.562938, 0.0, 2.476357], [3.435938, 1.5195, 2.476357], [1.384151, 0.0, 3.190364], [7.511151, 1.5195, 3.190364], [5.204981, 0.0, 4.210374], [-0.922019, 1.5195, 4.210374], [9.068939, 0.0, 5.043382], [2.941939, 1.5195, 5.043382], [7.67727, 0.0, 1.77935], [1.55027, 1.5195, 1.77935], [3.269819, 0.0, 3.887371], [9.396819, 1.5195, 3.887371], [10.883223, 0.0, 1.161678], [4.756223, 1.5195, 1.161678], [0.063865, 0.0, 4.505043], [6.190865, 1.5195, 4.505043]]}, "structure_after_relaxing_A": {"symbols": ["O", "O", "O", "O", "O", "O", "O", "O", "O", "O", "O", "O", "In", "Al", "In", "Al", "Al", "Al", "Al", "Ga"], "cell": [[12.254, 0.0, 0.0], [0.0, 3.039, 0.0], [-1.25733, 0.0, 5.699802]], "positions": [[1.678451, -0.0, 0.550338], [8.138955, 1.5195, 0.585813], [5.563626, 0.0, 1.431339], [11.833098, 1.5195, 1.427798], [9.790646, -0.0, 2.593938], [3.294132, 1.5195, 2.249157], [1.210639, -0.0, 3.105833], [7.735974, 1.5195, 3.429571], [5.360716, 0.0, 4.21446], [-0.826198, 1.5195, 4.266295], [9.326272, -0.0, 5.14044], [2.916772, 1.5195, 5.178685], [7.698885, -0.0, 1.913306], [1.407946, 1.5195, 1.674383], [3.253232, 0.0, 3.8092], [9.605943, 1.5195, 4.008226], [10.952068, -0.0, 1.193914], [4.674655, 1.5195, 1.132131], [0.041026, -0.0, 4.501493], [6.309859, 1.5195, 4.591696]]}}], "superlattice": {"thicknesses_A": {"β-Al₁.₂₅In₀.₅Ga₀.₂₅O₃": 14.2, "β-Al₁.₅In₀.₅O₃": 14.2}, "atoms_held": [1, 4, 7, 10, 13, 16, 19, 21, 23, 25, 26, 28, 31, 34, 37, 39, 41, 44, 46, 48, 51, 53, 54, 56, 58, 60, 63, 66, 69, 72, 75, 78, 80, 82, 85, 88, 91, 93, 95, 98], "structure_before_relaxing_A": {"symbols": ["O", "O", "O", "O", "O", "O", "O", "O", "O", "O", "O", "O", "O", "O", "O", "O", "O", "O", "O", "O", "O", "O", "O", "O", "O", "O", "O", "O", "O", "O", "In", "In", "In", "Al", "Al", "Al", "In", "In", "Al", "Al", "Al", "Al", "Al", "Al", "Al", "Al", "Al", "Al", "Ga", "Ga", "O", "O", "O", "O", "O", "O", "O", "O", "O", "O", "O", "O", "O", "O", "O", "O", "O", "O", "O", "O", "O", "O", "O", "O", "O", "O", "O", "O", "O", "O", "In", "In", "Al", "Al", "In", "In", "In", "Al", "Al", "Al", "Al", "Al", "Al", "Al", "Al", "Al", "Al", "Al", "Al", "Al"], "cell": [[12.254, 0.0, 0.0], [0.0, 3.039, 0.0], [5.994018, 0.0, 28.408058]], "positions": [[1.678451, 0.0, 0.550338], [12.675121, 0.0, 6.25014], [11.417791, 0.0, 11.949942], [8.138955, 1.5195, 0.585813], [6.881625, 1.5195, 6.285615], [5.624295, 1.5195, 11.985417], [5.563626, 0.0, 1.431339], [4.306296, 0.0, 7.131141], [3.048966, 0.0, 12.830943], [11.833098, 1.5195, 1.427798], [10.575768, 1.5195, 7.1276], [9.318438, 1.5195, 12.827402], [9.790646, 0.0, 2.593938], [8.533316, 0.0, 8.29374], [7.275986, 0.0, 13.993542], [3.294132, 1.5195, 2.249157], [2.036802, 1.5195, 7.948959], [13.033472, 1.5195, 13.648761], [1.210639, 0.0, 3.105833], [12.207309, 0.0, 8.805635], [7.735974, 1.5195, 3.429571], [6.478644, 1.5195, 9.129373], [5.360716, 0.0, 4.21446], [4.103386, 0.0, 9.914262], [11.427802, 1.5195, 4.266295], [10.170472, 1.5195, 9.966097], [9.326272, 0.0, 5.14044], [8.068942, 0.0, 10.840242], [2.916772, 1.5195, 5.178685], [13.913442, 1.5195, 10.878487], [7.698885, 0.0, 1.913306], [6.441555, 0.0, 7.613108], [5.184225, 0.0, 13.31291], [1.407946, 1.5195, 1.674383], [12.404616, 1.5195, 7.374185], [11.147286, 1.5195, 13.073987], [3.253232, 0.0, 3.8092], [14.249902, 0.0, 9.509002], [9.605943, 1.5195, 4.008226], [8.348613, 1.5195, 9.708028], [10.952068, 0.0, 1.193914], [9.694738, 0.0, 6.893716], [8.437408, 0.0, 12.593518], [4.674655, 1.5195, 1.132131], [3.417325, 1.5195, 6.831933], [14.413995, 1.5195, 12.531735], [12.295026, 0.0, 4.501493], [11.037696, 0.0, 10.201295], [6.309859, 1.5195, 4.591696], [5.052529, 1.5195, 10.291498], [10.170825, 0.0, 17.629991], [8.924162, 0.0, 23.293412], [4.280545, 1.5195, 17.606957], [15.287882, 1.5195, 23.270378], [14.043598, 0.0, 18.527037], [12.796935, 0.0, 24.190458], [8.073563, 1.5195, 18.510693], [6.8269, 1.5195, 24.174114], [6.006597, 0.0, 19.648934], [17.013934, 0.0, 25.312355], [11.795421, 1.5195, 19.317238], [10.548758, 1.5195, 24.980659], [10.968089, 0.0, 14.513498], [9.721426, 0.0, 20.176919], [8.474763, 0.0, 25.84034], [5.179265, 1.5195, 14.845193], [16.186602, 1.5195, 20.508614], [14.939939, 1.5195, 26.172035], [15.185088, 0.0, 15.635394], [13.938425, 0.0, 21.298815], [12.691762, 0.0, 26.962236], [8.901123, 1.5195, 15.651738], [7.65446, 1.5195, 21.315159], [6.407797, 1.5195, 26.97858], [6.803861, 0.0, 16.532441], [5.557198, 0.0, 22.195862], [16.564535, 0.0, 27.859283], [12.694141, 1.5195, 16.555475], [11.447478, 1.5195, 22.218896], [10.200815, 1.5195, 27.882317], [16.184, 0.0, 18.961927], [14.937337, 0.0, 24.625348], [9.906112, 1.5195, 18.759524], [8.659449, 1.5195, 24.422945], [13.044686, 0.0, 15.200505], [11.798023, 0.0, 20.863926], [10.55136, 0.0, 26.527347], [7.068574, 1.5195, 15.402908], [5.821911, 1.5195, 21.066329], [16.829248, 1.5195, 26.72975], [7.195814, 0.0, 18.275151], [5.949151, 0.0, 23.938572], [13.178456, 1.5195, 18.207972], [11.931793, 1.5195, 23.871393], [9.778872, 0.0, 15.887281], [8.532209, 0.0, 21.550702], [7.285546, 0.0, 27.214123], [3.796231, 1.5195, 15.95446], [14.803568, 1.5195, 21.617881], [13.556905, 1.5195, 27.281302]]}, "structure_after_relaxing_A": {"symbols": ["O", "O", "O", "O", "O", "O", "O", "O", "O", "O", "O", "O", "O", "O", "O", "O", "O", "O", "O", "O", "O", "O", "O", "O", "O", "O", "O", "O", "O", "O", "In", "In", "In", "Al", "Al", "Al", "In", "In", "Al", "Al", "Al", "Al", "Al", "Al", "Al", "Al", "Al", "Al", "Ga", "Ga", "O", "O", "O", "O", "O", "O", "O", "O", "O", "O", "O", "O", "O", "O", "O", "O", "O", "O", "O", "O", "O", "O", "O", "O", "O", "O", "O", "O", "O", "O", "In", "In", "Al", "Al", "In", "In", "In", "Al", "Al", "Al", "Al", "Al", "Al", "Al", "Al", "Al", "Al", "Al", "Al", "Al"], "cell": [[12.254, 0.0, 0.0], [0.0, 3.039, 0.0], [5.994018, 0.0, 28.408058]], "positions": [[1.679255, 0.0, 0.554742], [12.675121, 0.0, 6.25014], [11.4148, 0.0, 11.951628], [8.054026, 1.5195, 0.52193], [6.881625, 1.5195, 6.285615], [5.606422, 1.5195, 11.999979], [5.557918, 0.0, 1.470446], [4.306296, 0.0, 7.131141], [3.042552, 0.0, 12.822974], [11.841335, 1.5195, 1.433594], [10.575768, 1.5195, 7.1276], [9.311612, 1.5195, 12.834411], [9.785343, 0.0, 2.580292], [8.533316, 0.0, 8.29374], [7.257445, 0.0, 13.994704], [3.290587, 1.5195, 2.253384], [2.036802, 1.5195, 7.948959], [13.044692, 1.5195, 13.641245], [1.212131, 0.0, 3.109623], [12.207309, 0.0, 8.805635], [7.732075, 1.5195, 3.414386], [6.478644, 1.5195, 9.129373], [5.354879, 0.0, 4.237697], [4.103386, 0.0, 9.914262], [11.42262, 1.5195, 4.263346], [10.170472, 1.5195, 9.966097], [9.326272, 0.0, 5.14044], [8.065629, 0.0, 10.842294], [2.916772, 1.5195, 5.178685], [13.902858, 1.5195, 10.87225], [7.707716, 0.0, 1.87641], [6.441555, 0.0, 7.613108], [5.168317, 0.0, 13.333148], [1.415459, 1.5195, 1.681162], [12.404616, 1.5195, 7.374185], [11.145742, 1.5195, 13.078125], [3.25666, 0.0, 3.812381], [14.249902, 0.0, 9.509002], [9.595171, 1.5195, 4.006717], [8.348613, 1.5195, 9.708028], [10.964458, 0.0, 1.201985], [9.694738, 0.0, 6.893716], [8.428824, 0.0, 12.595645], [4.686987, 1.5195, 1.155988], [3.417325, 1.5195, 6.831933], [14.415265, 1.5195, 12.51689], [12.295026, 0.0, 4.501493], [11.038267, 0.0, 10.200993], [6.309859, 1.5195, 4.591696], [5.054815, 1.5195, 10.29699], [10.173815, 0.0, 17.628445], [8.924162, 0.0, 23.293412], [4.269155, 1.5195, 17.606031], [15.287882, 1.5195, 23.270378], [14.043598, 0.0, 18.527037], [12.798345, 0.0, 24.187142], [8.073563, 1.5195, 18.510693], [6.828757, 1.5195, 24.174505], [6.006597, 0.0, 19.648934], [17.014136, 0.0, 25.313172], [11.795421, 1.5195, 19.317238], [10.550511, 1.5195, 24.987615], [10.967451, 0.0, 14.503027], [9.721426, 0.0, 20.176919], [8.475778, 0.0, 25.846678], [5.177419, 1.5195, 14.862367], [16.186602, 1.5195, 20.508614], [14.940332, 1.5195, 26.172619], [15.18267, 0.0, 15.616504], [13.938425, 0.0, 21.298815], [12.691726, 0.0, 26.962577], [8.90862, 1.5195, 15.652015], [7.65446, 1.5195, 21.315159], [6.406594, 1.5195, 26.980874], [6.808534, 0.0, 16.534864], [5.557198, 0.0, 22.195862], [16.565627, 0.0, 27.864294], [12.701852, 1.5195, 16.549499], [11.447478, 1.5195, 22.218896], [10.210062, 1.5195, 27.902561], [16.184, 0.0, 18.961927], [14.938461, 0.0, 24.626495], [9.906112, 1.5195, 18.759524], [8.662699, 1.5195, 24.426035], [13.037975, 0.0, 15.189275], [11.798023, 0.0, 20.863926], [10.548552, 0.0, 26.541878], [7.078856, 1.5195, 15.40544], [5.821911, 1.5195, 21.066329], [16.827315, 1.5195, 26.73428], [7.197364, 0.0, 18.276851], [5.949151, 0.0, 23.938572], [13.177505, 1.5195, 18.206468], [11.931793, 1.5195, 23.871393], [9.783982, 0.0, 15.884289], [8.532209, 0.0, 21.550702], [7.282855, 0.0, 27.21901], [3.784359, 1.5195, 15.957012], [14.803568, 1.5195, 21.617881], [13.555768, 1.5195, 27.280493]]}}, "run_times": ["r²SCAN relaxation of a strained layer in the DFT code, 2 runs (20 atoms): 19 to 49 s each on 16 vCPUs (AMD EPYC, Intel Xeon).", "r²SCAN bands and permittivity of a strained layer in the DFT code, 2 runs (20 atoms): 83 to 275 s each on 16 vCPUs (Intel Xeon).", "r²SCAN, HSE06, dielectric-dependent hybrid and spin–orbit levels of a strained layer in the DFT code, 2 runs (20 atoms): 45 to 227 s each on 16 vCPUs (AMD EPYC, Intel Xeon).", "r²SCAN relaxation of the superlattice (100 atoms): 48 s on 16 vCPUs (AMD EPYC)."]}